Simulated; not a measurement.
{"formula": "Fe3Sn2", "space_group": "R-3m", "property": "relaxed structure and ground state", "method": {"name": "r²SCAN+D3", "program": "dft", "in_general": "The crystal is relaxed with density functional theory in a plane-wave PAW code, using r²SCAN+D3, with spin. That is r²SCAN, a meta-GGA functional, with the D3(BJ) correction for dispersion forces. DFT starts from a learned potential's guess (PET-MAD or PET-OMat) where that lies near the starting structure, and from the starting structure too where the guess goes far. A few collinear magnetic orders are tried wherever a moment survives, and the relaxation keeps the starting symmetry unless such an order lowers it. All this is at 0 K, for perfectly ordered crystals, without zero-point energy, spin–orbit coupling or a Hubbard U. D3 adds an attraction between pairs of atoms, whose strength goes by their elements and their numbers of neighbours. It is used with Becke–Johnson damping and without its three-body term. D4 has one, but its pair terms differ too, since they depend on charges and have other fitted numbers. In the binding between layers, chains or molecules, that difference outweighed the triples in about half of 38 crystals that we compared. For some elements the pairs' strength can change abruptly with the number of neighbours, which put steps of up to 75 meV per atom in the energies of their measured crystals as we scaled the cells. Such steps turned up with Cr, Mn, Fe, Co, Ni, Ge, Mo, Tc, Ru, Pd, In, Sn, W, Re, Tl and Pb, though seldom with some of them.", "caveats": ["Grey tin, the reference for Sn, really lies about 0.02 eV per atom below white tin, the metal (Mehl et al., arXiv:2010.07168), and r²SCAN makes that 0.13. So a metal's formation energy can be about 0.1 eV too high for each Sn atom, as our fit to measured intermetallics also finds, with a wide scatter. That changes its energy above competing phases only as far as elemental Sn is one of those competing phases.", "In our tests, without D3, r²SCAN made most magnetic metals' net moments too large, a few by over half. A weak moment can be several times too large, and even a large one may not be real.", "r²SCAN puts the magnetic metals Cr, Fe and Co too low in energy beside many of their compounds, so one that has been made can seem unstable, most of all where that element is among its competing phases. In our tests, the formation energies of CoSb, Co₂P, Zr₂Co, HfCo₂, FeGe, FeSi and Cr₃Si lay about 0.1 to 0.2 eV per atom above measured ones, but those of Pt's alloys with Cr or Fe (CrPt₃, FePt, FePt₃ and Fe₃Pt) lay about as far below."]}, "notes": ["r²SCAN puts the magnetic metals Cr, Fe and Co too low in energy beside many of their compounds, so one that has been made can seem unstable, most of all where that element is among its competing phases. In our tests, the formation energies of CoSb, Co₂P, Zr₂Co, HfCo₂, FeGe, FeSi and Cr₃Si lay about 0.1 to 0.2 eV per atom above measured ones, but those of Pt's alloys with Cr or Fe (CrPt₃, FePt, FePt₃ and Fe₃Pt) lay about as far below. Grey tin, the reference for Sn, really lies about 0.02 eV per atom below white tin, the metal (Mehl et al., arXiv:2010.07168), and r²SCAN makes that 0.13. So a metal's formation energy can be about 0.1 eV too high for each Sn atom, as our fit to measured intermetallics also finds, with a wide scatter. That changes its energy above competing phases only as far as elemental Sn is one of those competing phases.", "In our tests, without D3, r²SCAN made most magnetic metals' net moments too large, a few by over half. A weak moment can be several times too large, and even a large one may not be real.", "The dispersion term of r²SCAN+D3 can change abruptly with an atom's number of neighbours. As we scaled measured crystals' cells, this put steps of up to 43 meV per atom in the energies of some with Fe, and of up to 6 meV per atom in the energies of some with Sn. We didn't check this crystal or its elements' references for such a step. One could make its cell and energy wrong."], "values": {"volume_Å3_per_atom": 16.06, "density_g_per_cm3": 8.37, "formation_energy_eV_per_atom": 0.043, "band_gap_eV": 0.0, "magnetic_order": "ferromagnetic", "net_spin_moment_μB_per_formula_unit": 7.16, "largest_atomic_spin_moment_μB": 2.58}, "structure": {"cell": {"a": 5.31, "c": 19.736}, "sites": [["Fe", "18h", 0.1603, 0.8397, 0.4476], ["Sn", "6c", 0, 0, 0.1026], ["Sn", "6c", 0, 0, 0.3303]], "relaxed_in": "r²SCAN+D3", "starting_structure": "a calculated one from the Materials Project", "before_relaxation": {"space_group": "R-3m", "cell": {"a": 5.327, "c": 20.003}, "sites": [["Fe", "18h", 0.1595, 0.8405, 0.4469], ["Sn", "6c", 0, 0, 0.1046], ["Sn", "6c", 0, 0, 0.3303]]}}, "notes_on_the_results": {"notes": ["Relaxed Fe₃Sn₂: space group R-3m, 10 atoms in the primitive cell, 16.06 Å³ per atom, 8.37 g/cm³", "Neighbours: Fe has 6 Fe (2 at 2.54, 2 at 2.55 and 2 at 2.76 Å) and 5 Sn at 2.67 to 2.80 Å. Sn1 has 9 Fe (6 at 2.67 and 3 at 2.80 Å). Sn2 has 6 Fe (3 at 2.71 and 3 at 2.74 Å) and 3 Sn at 3.07 Å.", "Formation energy: 0.043 eV per atom, from ferromagnetic bcc Fe (space group Im-3m) and grey Sn (space group Fd-3m).", "Magnetism: ferromagnetic, with a net moment of 7.16 μB per formula unit (μ₀M = 1.039 T). The moments within atomic spheres, whose radii are about 0.4 of each atom's shortest bond and so grow with it, are Fe 2.58, Sn1 −0.11, Sn2 −0.08 μB.", "This is the lowest state found from 11 collinear starts. On the structure relaxed from parallel spins, rougher runs with fewer k-points give the states these energies in meV per Fe, by the share of Fe–Fe pairs that are opposed: parallel, 0; none at 2.54 Å, none at 2.75 Å and all at 4.52 Å, +12.5; none at 2.54 Å, 2/3 at 2.75 Å and 1/3 at 4.52 Å, +96; none at 2.54 Å, 2/3 at 2.75 Å and 2/3 at 4.52 Å, +99; all at 2.54 Å, none at 2.75 Å and none at 4.52 Å, +147. With each relaxed and with the full k-points, the best other state lies 11.1 meV per Fe higher. The list leaves out further states, from +154 up.", "Band gap (r²SCAN+D3): none, so it is a metal. The density of states at the Fermi level, averaged over about 0.1 eV, is 0.56 per eV per atom. Its spin polarisation is 24%, in favour of the minority spin."]}, "run_times": {"this_calculation": ["r²SCAN+D3 single point, 6 runs (10 atoms): from 6 s (245 k-points, light settings) to 17 s (245 k-points, spin-polarised, light settings) on 4 vCPUs (AMD EPYC), summing to 66 s.", "r²SCAN+D3 single point, 11 runs (spin-polarised): from 5 s (20 atoms, 121 k-points, light settings) to 21 s (20 atoms, 392 k-points) on 16 vCPUs, summing to 2.3 min.", "r²SCAN+D3 relaxation, 6 runs (spin-polarised): from 13 s (10 atoms, 675 k-points, 4 steps) to 25 s (10 atoms, 245 k-points, 6 steps) on 16 vCPUs, summing to 1.9 min.", "r²SCAN+D3 single point with band energies (10 atoms, 784 k-points, bands at 165 k-points, spin-polarised): 2.3 min on 16 vCPUs (Intel Xeon).", "s-dftd3, D3 dispersion energies at several volumes (10 atoms): 1 s on 4 vCPUs (Intel Xeon).", "Together these used 1.8 vCPU-hours."]}}